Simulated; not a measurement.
{"formula": "Ca2BiIrO6", "space_group": "R-3", "property": "magnetic ground state among collinear orders", "method": {"name": "r²SCAN", "program": "The DFT code, and the DFT code for spin–orbit coupling, in r²SCAN's locally collinear form", "known_error": "On insulators without a U in our tests, it told rightly whether a magnet has a net moment or is an antiferromagnet in 124 of 135, missed measured ordered moments by 0.4 μB on average, and gave an order to 9 of 22 that really have none. Its competing phases and elements may have used any of our builds. Put on one zero, their energies agreed within 0.13 meV per atom in nine of ten, but about one magnetic run in fifty ended in another state."}, "notes": ["The moments are spins alone, and a site's is that within a sphere whose radius is about 0.4 of its atom's shortest bond. That holds only a third to three quarters of a 4d or 5d ion's spin.", "The values with spin–orbit coupling rest on a further run, with no atom moved and the spins started along c. All the others leave it out.", "The magnetic orders were compared without spin–orbit coupling, which is strong on Ir, and can change which is lowest."], "caution": "Some of these results are doubtful; see the notes after them.", "values": {"magnetic_order": "antiferromagnetic", "kind_of_order_is_decided_in_this_method": true, "net_moment_μB_per_formula_unit": 0.0, "site_moments_μB": {"Ir": [0.77, -0.77], "O": [0.08, -0.08]}, "with_spin_orbit": {"sizes_of_spin_moments_μB": {"Ir": 0.46}}, "without_it_on_the_same_k_points": {"sizes_of_spin_moments_μB": {"Ir": 0.78}}, "list_of_orders": [{"order": "the ground state's order (spins opposed in all of the Ir–Ir pairs at 5.67 Å)", "energy_meV_per_magnetic_atom": -28}, {"order": "spins opposed in 5/6 of the Ir–Ir pairs at 5.67 Å", "energy_meV_per_magnetic_atom": -22}, {"order": "spins opposed in 1/3 of the Ir–Ir pairs at 5.67 Å", "energy_meV_per_magnetic_atom": -21}, {"order": "spins opposed in 2/3 of the Ir–Ir pairs at 5.67 Å", "energy_meV_per_magnetic_atom": -14.0}, {"order": "parallel spins", "energy_meV_per_magnetic_atom": 0}]}, "structure": {"cell": {"a": 5.881, "c": 13.542}, "sites": [["Ca", "6c", 0, 0, 0.2749], ["Bi", "3a", 0, 0, 0], ["Ir", "3b", 0, 0, 0.5], ["O", "18f", 0.0329, 0.2898, 0.584]], "relaxed_in": "r²SCAN", "starting_structure": "a calculated one, made by putting other elements into a structure from the Materials Project or the Crystallography Open Database and relaxing it with the learned potential PET-OMat"}, "ground_state": {"method": "r²SCAN", "program": "The DFT code, and the DFT code for spin–orbit coupling, in r²SCAN's locally collinear form", "energy_above_hull_meV_per_atom": 100}, "notes_on_the_results": {"notes": ["By their coarse meshes of k-points, the list's energies can be several meV off.", "Spins are opposed in all of the Ir–Ir pairs at 5.65 Å and in none at 5.88 Å. The spins form alternating (001) layers, 4.5 Å apart.", "This is the lowest state found from eight collinear starts. The list's distances and energies, per Ir, are from rougher runs with fewer k-points, on the structure relaxed from parallel spins. With the two compared states relaxed and with the full k-points, this state lies 31 meV per Ir below parallel spins. The list leaves out the state without moments, which lies at +114.", "The Ir ions lie on a symmetry axis and, by a rough count from the net moment, may have their d level partly filled. Uniform strains that split it led to no clearly lower state, but no run started from a Jahn–Teller distortion that alternates from ion to ion. So r²SCAN could have missed a gap that needs such a distortion, or an order of the orbitals or charges.", "Without a U, the gap in r²SCAN of a compound with moments on an open d shell can be several times too narrow.", "The two runs' gaps are none with the coupling and 0.07 eV without it, where one under 0.05 eV counts as none. The run with the coupling was started afresh, and also from larger moments. The starts ended within 0.1 meV per atom of each other, and the first is given.", "With spin–orbit coupling, Ir's spin density can point many ways within each atom, and r²SCAN has no unique form for that. The run with it takes the locally collinear form, which follows the spin's direction at each point. The gap and Ir's spin can depend strongly on that choice, and on the code. The projected form, which is the DFT code's default and takes only the spin along one axis, tends to give narrower gaps, and the multicollinear form wider ones. None is known to be the most accurate.", "The integral of the spin density's size, whatever its direction, is 1.16 μB per formula unit with the coupling and 1.73 without it."]}}